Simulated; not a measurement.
{"formula": "BaIn3", "space_group": "P6_3/mmc", "property": "optical response and colour of a metal", "method": {"name": "r²SCAN", "program": "dft", "known_error": "In our tests on 21 metals, its reflectance near 633 nm missed the measured one by 4 percentage points in the median, but by 19 to 28 in copper, TiN and AuAl₂, and in an earlier test by 38 in VN."}, "notes": ["The spectrum is that of independent particles, without local fields or spin–orbit coupling. The free electrons' damping isn't calculated, but taken as 0.1 eV. The transitions between bands are smeared by 0.1 eV, and their lifetimes, which would smooth peaks and dips, are left out.", "A reflectance is a flat surface's at normal incidence, and the colour is that of its mirror reflection in daylight. They and ε are means over polarisations. The film is free-standing and has that mean ε, and the sunlight is AM1.5G. The sphere is far smaller than the wavelength, and a value for a range is a mean over photon energy. The dip is the lowest clear local minimum from 390 to 750 nm, and its place is only rough.", "The lowest plasmon is taken as the first energy at which ε₁ rises through zero with an ε₂ under 2, or under 5 if that zero is sharp. The strongest peak of energy loss can lie far higher. Over 8 eV ε₁ often grazes zero, so the plasmon can be many eV wide, and another zero could have counted. Its energy hasn't been tested against measurement."], "values": {"unscreened_plasma_energy_of_free_electrons_eV": 3.95, "least_unscreened_plasma_energy_over_polarisations_eV": 3.03, "polarisation_of_plasmon_and_onset": "along c", "lowest_plasmon_eV": 9.96, "interband_onset_eV": null, "reflectance_percent": {"450 nm": 55, "550 nm": 56, "633 nm": 61, "650 nm": 63}, "permittivity_at_633_nm": {"ε1": -8.2, "ε2": 14}, "dip_in_reflectance": {"wavelength_nm": 570, "reflectance_percent": 54}, "interband_ε2": {"0.5 eV": 62, "0.75 eV": 44, "1 eV": 32, "1.25 eV": 25, "1.5 eV": 26, "2 eV": 13, "3 eV": 13, "5 eV": 5.2}, "plasmonic_quality_−ε1/ε2_at_633_nm": 0.58, "colour_CIELAB": {"L*": 80, "a*": 0, "b*": 1, "C*": 1}, "sunlight_absorbed_by_an_opaque_piece_percent": 39, "daylight_through_a_10_nm_film_percent": 31, "width_of_hyperbolic_range_eV": 0.0, "absorption_of_a_small_sphere_in_water_um2_per_um3": {"400 to 700 nm": 16, "700 to 1350 nm": 4.7}, "mean_interband_ε2_from_800_to_2500_nm": 36}, "structure": {"cell": {"a": 7.736, "c": 4.988}, "sites": [["Ba", "2c", "1/3", "2/3", 0.25], ["In", "6h", 0.8605, 0.721, 0.25]], "relaxed_in": "r²SCAN", "starting_structure": "a calculated one from the Alexandria database"}, "ground_state": {"method": "r²SCAN", "program": "dft", "energy_above_hull_meV_per_atom": 78, "magnetic_order": "none"}, "notes_on_the_results": {"notes": ["The free electrons' plasma energy is 3.95 eV (3.0 across c and 5.3 along c). The plasmon is given for light polarised along c, where the crystal conducts best. With the transitions between bands, the lowest plasmon lies at 9.96 eV, where that polarisation's ε₁ rises through zero and ε₂, with the free electrons' part, is 0.23.", "For light polarised along c, the ε₂ of the transitions between bands is already over 1 at 0.3 eV, the lowest energy that is looked at, so no onset is given. A clear window, in which it stays under 1 just above the plasmon, is looked for only where the plasmon lies under 5 eV.", "At 633 nm, by axis, ε is −1.4 + 15i across c and −22 + 13i along c. Depending on the polarisation, it reflects 51% across c and 81% along c, a contrast of 31 points by the unrounded values.", "The absorption of a small sphere of it in water has no strong, clear peak between 0.5 and 5 eV, but rises to 106 μm² per μm³ by 5 eV. The sphere's plasmon needs ε₁ near −3.5 and a small ε₂.", "From 0.98 eV to 1.70 eV, ε₁ is negative for one polarisation and positive for another, and that is the widest of several such stretches. But to count as hyperbolic it has to be larger in size than ε₂ in both, and no such range is 0.05 eV wide. Within that stretch it comes nearest at 1.32 eV, where ε is 8.4 + 20i across c and −28 + 40i along c."]}, "run_times": {"this_property": ["r²SCAN single point with independent-particle optics (8 atoms, 324 k-points, 130 bands, k·p interpolation between the k-points): 2.0 min on 4 vCPUs (AMD EPYC)."]}}